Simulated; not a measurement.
{"formula": "Ba2NH", "space_group": "R-3m", "property": "electronic permittivity and Born charges", "method": {"name": "HSE06 perturbation theory, with the ions held, on the structure from r²SCAN", "program": "dft", "known_error": "In our tests of HSE06 on 19 crystals without moments, the electronic permittivity was typically 2% from the measured one, and at worst 35% too low, but no tested crystal was molecular or hydrogen-bonded."}, "notes": ["The indices and the reflectance, at normal incidence, hold well below the gap and above the vibrations, and the polarisability is by Clausius and Mossotti's relation. A single permittivity is a mean over directions, and the single index and the reflectance follow from the mean electronic permittivity. The principal indices are listed lowest first, and the birefringence is their spread.", "Tensors have x along a and y in the plane of a and b, and a Born tensor is that of the atom at its site's listed position, with a row for each direction of the field.", "The structure's stability wasn't tested in HSE06.", "The remaining notes are on the crystal's structure and ground state.", "A real form can lie above another if it is made at high pressure or temperature. DFT can also misrank two forms, as r²SCAN puts rutile above anatase, and hcp Co above bcc.", "The gap in r²SCAN is typically 20 to 30% too narrow, by our tests."], "caution": "Some of these results are doubtful; see the notes after them.", "structure": {"cell": {"a": 4.008, "c": 20.714}, "sites": [["Ba", "6c", 0, 0, 0.2609], ["N", "3a", 0, 0, 0], ["H", "3b", 0, 0, 0.5]], "relaxed_in": "r²SCAN", "starting_structure": "a measured one from the Crystallography Open Database"}, "values": {"electronic_permittivity": 5.37, "refractive_index": 2.32, "principal_refractive_indices": [2.23, 2.359, 2.359], "birefringence": 0.128, "reflectance_below_the_gap": 0.158, "electronic_polarisability_Å3_per_formula_unit": 13.6, "electronic_permittivity_tensor": [[5.56, 0, 0], [0, 5.56, 0], [0, 0, 4.98]], "born_charges_e": [{"site": "Ba", "mean": 2.44, "tensor": [[2.65, 0, 0], [0, 2.65, 0], [0, 0, 2.04]]}, {"site": "N", "mean": -3.53, "tensor": [[-4.03, 0, 0], [0, -4.03, 0], [0, 0, -2.53]]}, {"site": "H", "mean": -1.36, "tensor": [[-1.26, 0, 0], [0, -1.26, 0], [0, 0, -1.56]]}]}, "ground_state": {"method": "r²SCAN", "program": "dft", "energy_above_hull_meV_per_atom": 13, "magnetic_order": "none"}, "notes_on_the_results": {"notes": ["Where the gap without exact exchange is narrow or closed, as it is here, HSE06's electronic permittivity can be far off.", "The remaining notes are on the crystal's structure and ground state.", "The crystal lies 13 meV per atom above another structure of this formula, one from OQMD in space group P-3m1."]}, "run_times": {"this_property": ["HSE06 single point (4 atoms, 49 k-points): 5 s on 16 vCPUs (AMD EPYC).", "HSE06 DFPT permittivity and Born charges with their ground state (4 atoms, 49 k-points, 400-point k-mesh for the field's response in a reduced basis, 576-point k-mesh for the sum of the electric susceptibility, 3×3×3 k-mesh for the exact exchange in that response): 6.0 min on 16 vCPUs (AMD EPYC).", "Together these used 97 vCPU-minutes."]}}